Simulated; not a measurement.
{"formula": "LaCuO3", "space_group": "P2_1/c", "property": "Bader charges", "method": {"name": "r²SCAN, with Bader's analysis of the density", "program": "our DFT code", "known_error": "In our tests on over 100 crystals, our DFT code's and VASP's mean charges of an element differed by 0.01 e in the median, and by about 0.3 e at most, in perchlorates, where our DFT code's match a calculation with all the electrons."}, "notes": ["Sites are numbered by element in the order of the structure's list, and are given only where an element's atoms differ by 0.05 e or more.", "A Bader charge is not an oxidation state: in a salt it's usually smaller, and in an alloy it also counts how the atoms share the space.", "Our own script averages the atoms' charges, and gives any maximum of the density on a bond between two like atoms of a non-metal or metalloid to those atoms.", "The remaining notes are on the crystal's structure and ground state.", "In our tests on oxides and fluorides of Cu or Ag that is beyond divalent, the gap in r²SCAN was typically 45 to 65% narrower than HSE06's, which may itself be too wide."], "values": {"mean_charges_e": {"La": 2.17, "Cu": 1.27, "O": -1.15}, "charges_of_unlike_sites_e": {"O1": -1.21, "O2": -1.09, "O3": -1.13}, "mean_basin_volumes_Å3": {"La": 20.2, "Cu": 9.2, "O": 15.0}}, "structure": {"cell": {"a": 7.138, "b": 4.978, "c": 9.357, "beta": 115.57}, "sites": [["La", "4e", 0.2179, 0.2389, 0.1317], ["Cu", "4e", 0.4098, 0.7199, 0.0313], ["O", "4e", 0.1491, 0.7231, 0.5166], ["O", "4e", 0.3218, 0.0983, 0.4197], ["O", "4e", 0.4794, 0.0011, 0.8344]], "relaxed_in": "r²SCAN", "starting_structure": "a calculated one from the Alexandria database"}, "ground_state": {"method": "r²SCAN", "program": "our DFT code", "energy_above_hull_meV_per_atom": 130, "magnetic_order": "none"}, "notes_on_the_results": {"notes": ["The remaining notes are on the crystal's structure and ground state.", "The crystal lies 130 meV per atom above another structure of this formula, a measured one (COD 1551940) in space group R-3c."]}, "run_times": {"this_property": ["Our DFT code, r²SCAN single point with Bader charges (20 atoms, 120 k-points): 22 s on 16 vCPUs (Intel Xeon)."]}}